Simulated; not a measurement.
{"material": "amorphous Si₉₀Ba₁₀ oxynitride with 71% N", "family": "silicate glasses and oxynitrides", "design": {"base": "Si", "second": "Ba", "second_percent": 10, "third": null, "third_percent": 0, "fourth": null, "fourth_percent": 0, "nitrogen": 71}, "nominal_atomic_percent": {"Ba": 4.16, "N": 41.44, "O": 16.93, "Si": 37.47}, "method": "One cell of this glass, which learned potentials quenched from the melt and DFT then relaxed. One cell's values scatter about the glass's. Springs kept the hot anions from pairing. So fast a quench leaves more disorder than a real glass has, and the composition may really crystallise or unmix. VASP then calculated the cells in r²SCAN+rVV10 at one k-point, without spin. A cell counts as relaxed if no force is over 0.15 eV/Å. A learned potential proposes how the ions follow a strain or a field, and directions in which it slides are pinned. That can leave one cell's modulus a fifth too high. The moduli are Voigt's averages, an upper bound. Neighbours are counted within 1.32 times the cation's usual distance to its three nearest anions, and their means are over the cations. The mean bond length averages each kind of bond's median. The formation energy is from the elements' crystals and molecules, whose runs had their own cutoff and k-meshes, with no correction. The electrons' responses are plain r²SCAN's. The spectrum is of independent electrons on a finer mesh, with the empty bands raised by HSE06's shift. Tauc's line is fitted where α is 30,000 to 200,000 per cm, and no gap is given where it ends well below the cells' lowest transitions. The index is at 633 nm, from ε∞ in a finite field, with that spectrum's dispersion.", "check_against_measurements": {"summary": "Against measurements on dense films and bulk glasses of oxides and oxynitrides, this method's mean error, and its root-mean-square error in a change, were: density 1% low and 5% (45 cases); Young's modulus 18% low and 21% (29 cases); index 1% high and 3% (34 cases); dielectric constant κ 3% low and 37% (76 cases); Tauc gap 13% low and 23% (31 cases, and 1 with no value). Over amorphous materials of all sorts, they were 1% high and 2% for 50 bond lengths, and 1% high and 13% for 53 coordination numbers. No formation energy or thermal conductivity was compared.", "properties": {"density": {"bar": "met", "least_change_taken_as_resolved": "12%"}, "Young's modulus": {"bar": "missed, with an error in a change of 21% (23% among films), against a bar of 11% and 64% for predicting no change", "least_change_taken_as_resolved": "26%"}, "refractive index": {"bar": "missed, with an error in a change of 4.1% among films, against a bar of 3.5% and 19% for predicting no change", "least_change_taken_as_resolved": "7%"}, "dielectric constant κ": {"bar": "missed, with an error in a change of 37% (45% among films), against a bar of 15% and 90% for predicting no change", "least_change_taken_as_resolved": "45%"}, "Tauc gap": {"bar": "missed, with an error in a change of 23%, against a bar of 9% and 39% for predicting no change", "least_change_taken_as_resolved": "26%"}, "mean bond length": {"bar": "missed, with an error in a change of 2.7% among films, against a bar of 2% and 22% for predicting no change", "least_change_taken_as_resolved": "4%"}, "mean coordination number": {"bar": "missed, with an error in a change of 13% (15% among films), against a bar of 10% and 69% for predicting no change", "least_change_taken_as_resolved": "17%"}}}, "atoms_in_the_cell": {"Ba": 4, "N": 42, "O": 17, "Si": 38}, "density_g_per_cm3": 3.388, "youngs_modulus_gpa": 193.579, "mean_coordination": 4.524, "mean_bond_length_angstrom": 2.004, "formation_energy_ev_per_atom": -1.609, "static_dielectric_constant": 9.551, "refractive_index": 1.936, "tauc_gap_ev": 4.713, "bulk_modulus_gpa": 133.86, "shear_modulus_gpa": 76.88, "electronic_dielectric_constant": 3.646, "hse06_gap_between_levels_at_gamma_ev": 3.772, "failures": [], "structure_from_the_learned_potential": {"cubic_cell_side_angstrom": 10.669, "positions_angstrom": {"Ba": [[5.135, 7.138, 9.57], [1.336, 8.909, 4.964], [5.631, 7.743, 4.362], [7.705, 4.003, 5.556]], "N": [[2.971, 9.127, 8.126], [9.641, 2.206, 7.751], [1.06, 1.443, 3.513], [9.724, 7.932, 2.949], [6.129, 9.305, 10.649], [9.831, 2.8, 2.097], [2.412, 1.095, 9.045], [4.56, 3.255, 2.521], [9.443, 5.153, 7.477], [4.784, 3.105, 5.469], [1.651, 1.91, 6.284], [3.784, 7.863, 2.209], [1.136, 7.995, 0.665], [5.388, 3.651, 10.307], [1.758, 6.012, 9.346], [5.163, 0.53, 1.908], [8.836, 5.18, 1.557], [10.409, 5.155, 3.855], [8.069, 9.562, 5.105], [7.017, 2.362, 8.794], [2.306, 3.898, 4.379], [7.471, 0.938, 6.438], [10.567, 7.89, 8.014], [3.245, 9.681, 0.123], [7.215, 9.541, 2.59], [9.527, 3.877, 9.983], [9.892, 6.741, 10.528], [9.061, 9.168, 0.607], [9.535, 0.072, 3.54], [5.616, 0.005, 4.692], [6.0, 4.689, 7.596], [5.728, 9.085, 6.972], [0.457, 9.995, 9.483], [3.479, 5.389, 1.149], [3.462, 1.402, 4.002], [4.39, 5.626, 3.903], [7.378, 5.572, 9.773], [9.665, 1.999, 5.084], [7.72, 6.147, 3.835], [2.674, 1.521, 1.279], [3.936, 0.58, 6.648], [1.177, 5.951, 6.31]], "O": [[7.301, 7.307, 1.322], [0.572, 2.139, 10.489], [6.118, 5.165, 1.742], [8.999, 1.144, 0.006], [10.657, 10.516, 6.739], [4.894, 0.84, 9.882], [7.399, 1.435, 3.698], [1.015, 3.815, 8.079], [3.352, 4.857, 7.24], [2.106, 9.766, 2.609], [1.949, 6.471, 3.61], [9.663, 7.182, 5.518], [2.622, 3.617, 10.177], [8.72, 10.387, 8.437], [4.208, 2.632, 8.054], [0.87, 4.788, 1.258], [0.3, 0.163, 1.3]], "Si": [[10.032, 3.821, 8.316], [6.697, 10.102, 6.006], [9.786, 2.539, 0.355], [10.225, 4.495, 2.243], [3.409, 6.326, 2.697], [6.678, 4.261, 9.09], [8.847, 5.395, 10.495], [8.686, 9.313, 3.463], [10.078, 1.651, 3.381], [6.361, 0.251, 3.12], [2.255, 10.056, 9.375], [9.979, 10.479, 0.074], [3.997, 1.69, 2.359], [2.871, 1.602, 7.517], [5.425, 2.234, 9.383], [7.455, 5.921, 2.178], [4.89, 4.305, 1.177], [8.439, 0.696, 4.893], [2.601, 8.696, 1.391], [10.613, 1.546, 6.486], [9.339, 6.566, 4.012], [1.854, 5.173, 7.74], [4.673, 3.926, 7.03], [7.367, 8.902, 0.986], [2.109, 5.015, 0.189], [2.141, 2.105, 10.418], [2.064, 2.226, 4.594], [10.178, 9.629, 8.092], [10.106, 7.878, 1.173], [4.622, 1.285, 5.227], [4.902, 10.331, 0.375], [8.157, 1.297, 7.985], [1.336, 5.308, 4.619], [1.567, 0.561, 2.165], [0.587, 7.281, 9.679], [4.264, 9.74, 7.334], [10.24, 6.498, 6.908], [4.08, 4.017, 4.051]]}}, "structure_relaxed_by_dft": {"cubic_cell_side_angstrom": 10.668, "positions_angstrom": {"Ba": [[5.181, 7.133, 9.581], [1.254, 8.919, 4.943], [5.65, 7.741, 4.364], [7.715, 3.978, 5.548]], "N": [[2.946, 9.127, 8.113], [9.635, 2.214, 7.744], [1.065, 1.423, 3.516], [9.722, 7.924, 2.948], [6.138, 9.313, 10.646], [9.843, 2.798, 2.093], [2.421, 1.095, 9.05], [4.568, 3.263, 2.516], [9.441, 5.151, 7.467], [4.78, 3.101, 5.469], [1.653, 1.9, 6.285], [3.796, 7.867, 2.213], [1.14, 7.995, 0.658], [5.396, 3.647, 10.316], [1.764, 6.01, 9.343], [5.168, 0.536, 1.905], [8.834, 5.177, 1.559], [10.407, 5.148, 3.857], [8.065, 9.551, 5.112], [7.017, 2.364, 8.803], [2.3, 3.897, 4.381], [7.476, 0.929, 6.443], [10.561, 7.889, 8.017], [3.256, 9.676, 0.121], [7.201, 9.526, 2.6], [9.527, 3.883, 9.976], [9.884, 6.749, 10.527], [9.058, 9.182, 0.62], [9.52, 0.066, 3.542], [5.601, 10.654, 4.691], [6.013, 4.678, 7.589], [5.719, 9.075, 6.98], [0.458, 10.003, 9.488], [3.473, 5.391, 1.159], [3.467, 1.409, 3.997], [4.387, 5.626, 3.907], [7.376, 5.572, 9.767], [9.669, 1.991, 5.077], [7.713, 6.149, 3.831], [2.675, 1.522, 1.278], [3.951, 0.59, 6.658], [1.173, 5.953, 6.307]], "O": [[7.313, 7.311, 1.308], [0.571, 2.134, 10.473], [6.105, 5.197, 1.724], [8.991, 1.152, 0.005], [10.648, 10.519, 6.746], [4.894, 0.838, 9.875], [7.382, 1.431, 3.702], [1.023, 3.816, 8.071], [3.362, 4.871, 7.233], [2.103, 9.749, 2.608], [1.951, 6.479, 3.617], [9.658, 7.175, 5.509], [2.626, 3.621, 10.18], [8.723, 10.389, 8.452], [4.206, 2.641, 8.058], [0.871, 4.794, 1.258], [0.294, 0.173, 1.312]], "Si": [[10.037, 3.824, 8.312], [6.691, 10.094, 6.015], [9.789, 2.544, 0.351], [10.228, 4.495, 2.242], [3.408, 6.331, 2.703], [6.685, 4.255, 9.086], [8.844, 5.401, 10.49], [8.679, 9.303, 3.468], [10.085, 1.64, 3.371], [6.35, 0.241, 3.124], [2.259, 10.054, 9.375], [9.978, 10.487, 0.075], [4.001, 1.696, 2.357], [2.87, 1.6, 7.523], [5.419, 2.235, 9.384], [7.453, 5.926, 2.169], [4.886, 4.315, 1.174], [8.437, 0.69, 4.897], [2.607, 8.688, 1.383], [10.611, 1.548, 6.484], [9.336, 6.555, 4.003], [1.86, 5.183, 7.737], [4.674, 3.931, 7.023], [7.372, 8.91, 0.99], [2.111, 5.021, 0.189], [2.143, 2.106, 10.417], [2.061, 2.22, 4.592], [10.18, 9.624, 8.104], [10.106, 7.889, 1.171], [4.626, 1.284, 5.228], [4.907, 10.333, 0.374], [8.158, 1.299, 7.994], [1.334, 5.31, 4.624], [1.577, 0.553, 2.163], [0.589, 7.272, 9.677], [4.252, 9.735, 7.331], [10.237, 6.503, 6.906], [4.074, 4.014, 4.05]]}}, "run_times": ["melt and quench on the learned potential PET-MAD-S 1.6 (with VASP's single points, to correct its pressure), 6 runs (98 to 101 atoms): 6,258 to 6,778 s each on 4 vCPUs (AMD EPYC).", "r²SCAN+rVV10 relaxation in VASP, 6 runs (98 to 101 atoms): 233 to 662 s each on 16 vCPUs (AMD EPYC, Intel Xeon).", "r²SCAN response to a field in VASP, 4 runs (98 to 101 atoms): 668 to 1,296 s each on 16 vCPUs (AMD EPYC, Intel Xeon).", "r²SCAN+rVV10 force constants in VASP, 4 runs (98 to 101 atoms): 380 to 764 s each on 16 vCPUs (AMD EPYC, Intel Xeon).", "r²SCAN+rVV10 elastic constants in VASP, 6 runs (98 to 101 atoms): 618 to 1,226 s each on 16 vCPUs (AMD EPYC, Intel Xeon).", "HSE06 levels in VASP, 4 runs (98 to 101 atoms): 155 to 262 s each on 16 vCPUs (AMD EPYC).", "r²SCAN optical spectrum in VASP, 4 runs (98 to 101 atoms): 501 to 914 s each on 16 vCPUs (AMD EPYC, Intel Xeon)."]}